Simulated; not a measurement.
{"property": "binding energies and charge levels of a defect pair", "host": "monoclinic ZrO₂", "formula": "ZrO2", "space_group": "P2_1/c", "defect": "N on a site of O next to Nb on a site of Zr", "symbol": "N_O–Nb_Zr", "method": "The defects' values and the gaps are calculated by DFT, and not measured. The main ones are the hybrid HSE06's, with PBE0's and r²SCAN's beside them where those were obtained. The program is the DFT code, a plane-wave PAW code, at 420 eV, with one mean-value k-point in each supercell. In every functional the cell is held at r²SCAN's lattice, and the host's sites and the distances between them are r²SCAN's. At each charge r²SCAN relaxed many starts in the small cell (sites, bonds made or broken, spins and random moves), and the best of those in the main cell. HSE06 then relaxed the best few at the charges that might be stable, with further starts where a carrier might settle on one atom. PBE0, whose gap is wider, relaxed HSE06's lowest states again. Charged cells have Kumagai and Oba's correction (Phys. Rev. B 89, 195205), by our own code, with the static permittivity. Band edges are the perfect crystal's in the same functional, a hybrid's from a coarse mesh plus r²SCAN's change to a fine one, and they aren't shifted to the measured gap. As a check of the size, r²SCAN's lowest structures were relaxed again in the large cell. There is no spin–orbit coupling, dispersion term or vibrational energy. Each run's spin is collinear and fixed. Open shells with no net spin were tried only on dangling bonds in a covalent crystal, or where some moments had turned over by themselves. Holes on separate anions were mostly tried only with parallel spins, so their net spin is undecided.", "known_error": "Against 60 measured levels of pairs, most of them in Si and none a deep one in an oxide, this method's HSE06 missed by 0.09 eV on average and by at most 0.42, so close levels or spins may be in the wrong order, and 14 of the 60 came out metastable or at or beyond a band's edge. Against 18 measured binding energies HSE06 missed by 0.21 eV on average and by at most 0.74, nearly always binding too strongly. Other functionals' values weren't checked against measurements. Levels in wide-gap oxides and nitrides are probably less sure, since they move with the share of exact exchange. The large cell moved about 95% of r²SCAN's levels and bindings by 0.09 eV or less, though it tends to move a layered host's further. Searching 61 defects again, with three times the random moves, found a lower state in HSE06 for 5 of them, by 0.2 to 0.5 eV, and at 7 of 183 stable charges.", "definitions": "The two parts are nearest neighbours of their kinds of site, and an interstitial lies beside its partner or on an atom beside it. A binding energy is the separate parts' energy less the pair's, so it's positive where they attract. At a fixed charge the parts share it in the cheapest way that their counted states allow, which may leave a hole (h⁺) or an electron (e⁻) to the crystal. At a given Fermi level each has its own stable charge, and electrons come and go at that level. A neutral defect is the lowest of its neutral state and its charged ones with their carriers given to the crystal, at the band's edge or self-trapped. Each charge has the lowest sites, shape and spin that were found for it, so a level may join states on unlike sites. Levels are thermodynamic. Stable charges, structures and unlabelled values are HSE06's. A level at or just beyond an edge is of a localised state, and may lie inside the real gap, above all where HSE06's is too narrow. Another functional's values are for the same charges, from its own valence band, and may lie outside its own gap. They're left out where no such state was obtained in it, or its lowest isn't counted. A state isn't counted if a carrier has over 30% of its weight spread on the far half of the atoms, so shallow, hydrogen-like levels are missing, and such a donor or acceptor shows as charged across the gap. Nor is one in which the host breaks down at an extreme charge, by joining its anions with more holes than the parts bring or by further atoms leaving their sites, though most that have a milder charge's shape do count, as do most pairs with v_O at +2. Such states weren't searched in full. A state's energy is its cell's less the perfect cell's, with its electrons exchanged at the valence band's top and no reservoir for its atoms. Its nearest atoms are in Å from its middle. An atom's moment is the spin in its share of the cell, which can be a neighbour's dangling bond's. A small v is a vacancy.", "notes_with_values_in_HSE06_unless_they_name_another_method": ["Some of these results are doubtful; see the notes after them."], "band_gap_eV": {"HSE06": 5.21, "PBE0": 5.97, "r2SCAN": 4.16}, "binding_energies": {"at_fixed_charge": [{"reaction": "N_O(+5) + Nb_Zr(+1) → N_O–Nb_Zr(+6)", "binding_eV": {"HSE06": -0.37, "PBE0": -0.38, "r2SCAN": -0.53, "r2SCAN_in_the_large_cell": -0.52}}, {"reaction": "N_O(+4) + Nb_Zr(+1) → N_O–Nb_Zr(+5)", "binding_eV": {"HSE06": -0.49, "PBE0": -0.5, "r2SCAN": -0.53, "r2SCAN_in_the_large_cell": -0.56}}, {"reaction": "N_O(+2) + Nb_Zr(+1) → N_O–Nb_Zr(+3)", "binding_eV": {"HSE06": -0.24, "PBE0": -0.25, "r2SCAN": -0.27, "r2SCAN_in_the_large_cell": -0.31}}, {"reaction": "N_O(-1) + Nb_Zr(+1) → N_O–Nb_Zr(0)", "binding_eV": {"HSE06": 0.6, "PBE0": 0.6, "r2SCAN": 0.59, "r2SCAN_in_the_large_cell": 0.6}}, {"reaction": "N_O(-1) + Nb_Zr(0) → N_O–Nb_Zr(-1)", "binding_eV": {"HSE06": 0.15, "PBE0": 0.15, "r2SCAN": 0.16, "r2SCAN_in_the_large_cell": 0.16}}, {"reaction": "N_O(-1) + Nb_Zr(-1) → N_O–Nb_Zr(-2)", "binding_eV": {"HSE06": -0.21, "PBE0": -0.21, "r2SCAN": -0.17, "r2SCAN_in_the_large_cell": -0.18}}], "by_fermi_level_in_HSE06": [{"fermi_level": "the host's own trapped hole's", "reaction": "N_O(+5) + Nb_Zr(+1) → N_O–Nb_Zr(+6)", "doubt": "Undecided, since in HSE06 it would move by -0.5 eV with the rearranged states that aren't counted.", "binding_eV": {"HSE06": -0.37}}, {"fermi_level": "mid-gap", "reaction": "N_O(-1) + Nb_Zr(+1) → N_O–Nb_Zr(0)", "binding_eV": {"HSE06": 0.6}}, {"fermi_level": "the conduction band's bottom", "reaction": "N_O(-1) + Nb_Zr(-1) → N_O–Nb_Zr(-2)", "binding_eV": {"HSE06": -0.21}}], "between_neutral_defects_in_HSE06": {"binding_eV": {"HSE06": 2.87}, "with_their_carriers_in_the_crystal": []}, "further_apart_in_r2SCAN": {"charge": 0, "about": "Some pairings beyond nearest neighbours, on the nearest pair's kinds of site, each relaxed once at its spin, with no search. A negative energy means that it's bound more strongly.", "pairings": [{"sites_apart_Å": 3.88, "energy_above_the_nearest_pair_eV": {"r2SCAN": 0.41}}, {"sites_apart_Å": 4.05, "energy_above_the_nearest_pair_eV": {"r2SCAN": 0.43}}, {"sites_apart_Å": 4.27, "energy_above_the_nearest_pair_eV": {"r2SCAN": 0.43}}, {"sites_apart_Å": 4.4, "energy_above_the_nearest_pair_eV": {"r2SCAN": 0.45}}, {"sites_apart_Å": 4.47, "energy_above_the_nearest_pair_eV": {"r2SCAN": 0.42}}, {"sites_apart_Å": 4.52, "energy_above_the_nearest_pair_eV": {"r2SCAN": 0.35}}, {"sites_apart_Å": 4.63, "energy_above_the_nearest_pair_eV": {"r2SCAN": 0.43}}, {"sites_apart_Å": 4.94, "energy_above_the_nearest_pair_eV": {"r2SCAN": 0.45}}]}}, "stable_charges_in_HSE06": [6, 5, 3, 0, -1, -2], "charge_transition_levels": [{"transition": "(+6/+5)", "above_valence_band_eV": {"HSE06": 0.97, "PBE0": 1.35, "r2SCAN": 0.12, "r2SCAN_in_the_large_cell": 0.16}, "below_conduction_band_in_HSE06_eV": 4.24}, {"transition": "(+5/+3)", "above_valence_band_eV": {"HSE06": 1.36, "PBE0": 1.73, "r2SCAN": 0.54, "r2SCAN_in_the_large_cell": 0.53}, "below_conduction_band_in_HSE06_eV": 3.85}, {"transition": "(+3/0)", "above_valence_band_eV": {"HSE06": 1.53, "PBE0": 1.92, "r2SCAN": 0.77, "r2SCAN_in_the_large_cell": 0.76}, "below_conduction_band_in_HSE06_eV": 3.68}, {"transition": "(0/-1)", "above_valence_band_eV": {"HSE06": 4.24, "PBE0": 4.62, "r2SCAN": 3.66, "r2SCAN_in_the_large_cell": 3.66}, "below_conduction_band_in_HSE06_eV": 0.97}, {"transition": "(-1/-2)", "above_valence_band_eV": {"HSE06": 4.79, "PBE0": 5.19, "r2SCAN": 4.06, "r2SCAN_in_the_large_cell": 4.06}, "below_conduction_band_in_HSE06_eV": 0.41}], "levels_of_metastable_charges_between": [{"transition": "(+5/+4)", "above_valence_band_eV": {"HSE06": 1.43, "r2SCAN": 0.59}, "below_conduction_band_in_HSE06_eV": 3.78}, {"transition": "(+4/+3)", "above_valence_band_eV": {"HSE06": 1.28, "r2SCAN": 0.5}, "below_conduction_band_in_HSE06_eV": 3.92}, {"transition": "(+3/+2)", "above_valence_band_eV": {"HSE06": 1.57, "r2SCAN": 0.88}, "below_conduction_band_in_HSE06_eV": 3.63}, {"transition": "(+2/+1)", "above_valence_band_eV": {"HSE06": 1.79, "r2SCAN": 0.85}, "below_conduction_band_in_HSE06_eV": 3.42}, {"transition": "(+1/0)", "above_valence_band_eV": {"HSE06": 1.23, "r2SCAN": 0.58}, "below_conduction_band_in_HSE06_eV": 3.98}], "parts_alone": {"N_O": {"stable_charges_in_HSE06": [5, 4, 2, -1], "charge_transition_levels": [{"transition": "(+5/+4)", "above_valence_band_eV": {"HSE06": 0.85, "PBE0": 1.22, "r2SCAN": 0.12, "r2SCAN_in_the_large_cell": 0.12}, "below_conduction_band_in_HSE06_eV": 4.36}, {"transition": "(+4/+2)", "above_valence_band_eV": {"HSE06": 1.48, "PBE0": 1.86, "r2SCAN": 0.67, "r2SCAN_in_the_large_cell": 0.66}, "below_conduction_band_in_HSE06_eV": 3.73}, {"transition": "(+2/-1)", "above_valence_band_eV": {"HSE06": 1.81, "PBE0": 2.2, "r2SCAN": 1.06, "r2SCAN_in_the_large_cell": 1.06}, "below_conduction_band_in_HSE06_eV": 3.4}], "levels_of_metastable_charges_between": [{"transition": "(+4/+3)", "above_valence_band_eV": {"HSE06": 1.65, "PBE0": 2.02, "r2SCAN": 0.79, "r2SCAN_in_the_large_cell": 0.78}, "below_conduction_band_in_HSE06_eV": 3.56}, {"transition": "(+3/+2)", "above_valence_band_eV": {"HSE06": 1.32, "PBE0": 1.7, "r2SCAN": 0.56, "r2SCAN_in_the_large_cell": 0.54}, "below_conduction_band_in_HSE06_eV": 3.89}, {"transition": "(+2/+1)", "above_valence_band_eV": {"HSE06": 1.93, "PBE0": 2.33, "r2SCAN": 1.24, "r2SCAN_in_the_large_cell": 1.23}, "below_conduction_band_in_HSE06_eV": 3.27}, {"transition": "(+1/0)", "above_valence_band_eV": {"HSE06": 1.98, "PBE0": 2.35, "r2SCAN": 1.06, "r2SCAN_in_the_large_cell": 1.08}, "below_conduction_band_in_HSE06_eV": 3.22}, {"transition": "(0/-1)", "above_valence_band_eV": {"HSE06": 1.52, "PBE0": 1.91, "r2SCAN": 0.86, "r2SCAN_in_the_large_cell": 0.87}, "below_conduction_band_in_HSE06_eV": 3.69}]}, "Nb_Zr": {"stable_charges_in_HSE06": [1, 0, -1], "charge_transition_levels": [{"transition": "(+1/0)", "above_valence_band_eV": {"HSE06": 3.79, "PBE0": 4.17, "r2SCAN": 3.23, "r2SCAN_in_the_large_cell": 3.22}, "below_conduction_band_in_HSE06_eV": 1.42}, {"transition": "(0/-1)", "above_valence_band_eV": {"HSE06": 4.43, "PBE0": 4.82, "r2SCAN": 3.72, "r2SCAN_in_the_large_cell": 3.72}, "below_conduction_band_in_HSE06_eV": 0.77}]}}, "states": [{"method": "HSE06", "charge": 6, "stable_for_fermi_levels_eV": [0.0, 0.97], "net_spin_μB": 0, "structure": "One N lies between the sites, with 2 O at 1.23 to 1.25 Å, 1 Nb at 2.41 Å and 1 Zr at 2.84 Å. One Nb lies between the sites, with 6 O at 1.90 to 2.19 Å and 1 N at 2.41 Å. A 7-fold site of Zr is empty, 1.00 Å from the N and 1.47 Å from the Nb. A 4-fold site of O is empty, 2.21 Å from the N and 3.34 Å from the Nb. The two empty sites are 2.27 Å apart. Those two atoms are 2.41 Å apart.", "energy_eV": {"HSE06": -189.723}, "of_which_Kumagai_Oba_correction_eV": 2.613, "nearest_atoms": ["N 0.07 0.78 -0.66", "Nb -0.93 0.09 1.42", "O -0.66 0.92 -1.65", "O 1.16 1.38 -0.80", "O -1.91 -0.67 -0.02", "O -1.36 1.87 0.91", "O 0.51 -1.19 1.59", "O -2.06 -1.35 2.37", "O -1.60 0.87 3.23", "O 2.95 -0.76 -0.29", "O 0.81 1.31 1.96", "O 1.32 -3.43 -0.79", "Zr 0.23 -2.79 -2.55", "Zr 2.20 -2.32 0.75", "Zr 2.80 -0.06 -2.18", "O 1.41 -1.15 -3.49", "Zr 0.39 2.78 -2.64", "O -1.38 -1.52 -2.66"], "next_state_found": {"method": "HSE06", "higher_by_eV": {"HSE06": 0.34}, "net_spin_μB": 0, "structure": "One N lies between the sites, with 2 O at 1.23 to 1.25 Å and 2 Zr at 2.44 to 2.74 Å. One Nb lies on a 7-fold site of Zr, with 6 O at 1.87 to 2.24 Å. A 3-fold site of O is empty, 2.28 Å from the N and 2.32 Å from the Nb. Those two atoms are 4.34 Å apart."}}, {"method": "HSE06", "charge": 5, "stable_for_fermi_levels_eV": [0.97, 1.36], "net_spin_μB": 1, "structure": "One N lies between the sites, with 2 O at 1.32 to 1.36 Å, 1 Nb at 2.38 Å and 1 Zr at 2.82 Å. One Nb lies between the sites, with 6 O at 1.89 to 2.20 Å and 1 N at 2.38 Å. A 7-fold site of Zr is empty, 1.01 Å from the N and 1.39 Å from the Nb. A 4-fold site of O is empty, 1.97 Å from the N and 3.29 Å from the Nb. The two empty sites are 2.27 Å apart. Those two atoms are 2.38 Å apart. Its largest moments, in μB, are 0.60 on N, 0.20 on O and 0.11 on O.", "energy_eV": {"HSE06": -188.752}, "of_which_Kumagai_Oba_correction_eV": 1.742, "nearest_atoms": ["N 0.14 0.61 -0.69", "Nb -0.93 0.16 1.39", "O -0.70 0.96 -1.63", "O 1.23 1.40 -0.83", "O -1.95 -0.62 0.00", "O -1.40 1.94 0.94", "O 0.50 -1.13 1.66", "O -2.09 -1.29 2.38", "O -1.61 0.91 3.24", "O 0.80 1.38 1.97", "O 1.28 -3.35 -0.75", "O 3.02 -0.72 -0.20", "Zr 0.19 -2.74 -2.52", "Zr 2.69 0.01 -2.09", "Zr 2.18 -2.27 0.80", "O 1.36 -1.09 -3.46", "Zr 0.33 2.74 -2.53", "O -1.43 -1.51 -2.64"], "next_state_found": {"method": "HSE06", "higher_by_eV": {"HSE06": 0.14}, "net_spin_μB": 1, "structure": "One O lies between the sites, with 1 N at 1.32 Å, 6 O at 2.24 to 2.83 Å and 2 Zr at 2.28 to 2.31 Å. One N lies between the sites, with 2 O at 1.32 to 1.34 Å and 3 Zr at 2.33 to 2.79 Å. One Nb lies on a 7-fold site of Zr, with 6 O at 1.88 to 2.20 Å. A 3-fold site of O is empty, 1.91 Å from the O, 1.05 Å from the N and 4.97 Å from the Nb. A 3-fold site of O is empty, 1.09 Å from the O, 2.39 Å from the N and 2.33 Å from the Nb. The two empty sites are 2.80 Å apart. Its largest moments, in μB, are 0.51 on N, 0.20 on O and 0.17 on O."}}, {"method": "HSE06", "charge": 4, "stable_for_fermi_levels_eV": null, "net_spin_μB": 0, "structure": "One Nb lies 0.43 Å from a 7-fold site of Zr, with 6 O at 1.93 to 2.40 Å and 1 N at 2.03 Å. One N lies between the sites, with 2 O at 1.42 to 1.43 Å, 1 Nb at 2.03 Å and 2 Zr at 2.48 to 2.88 Å. A 3-fold site of O is empty, 2.38 Å from the Nb and 1.04 Å from the N. Those two atoms are 2.03 Å apart. Of the host's other atoms, these have drawn apart: Zr–O from 2.05 to 2.83 Å.", "energy_eV": {"HSE06": -187.321}, "of_which_Kumagai_Oba_correction_eV": 1.253}, {"method": "HSE06", "charge": 3, "stable_for_fermi_levels_eV": [1.36, 1.53], "net_spin_μB": 1, "structure": "One N lies 0.98 Å from a 3-fold site of O, with 1 O at 1.36 Å and 2 Zr at 2.14 to 2.25 Å. One Nb lies on a 7-fold site of Zr, with 6 O at 1.89 to 2.19 Å. Those two atoms are 3.22 Å apart. Its largest moments, in μB, are 0.77 on N and 0.13 on O.", "energy_eV": {"HSE06": -186.036}, "of_which_Kumagai_Oba_correction_eV": 0.652, "nearest_atoms": ["N -0.42 0.38 -1.51", "Nb 0.42 -0.38 1.51", "O -0.26 0.82 -2.79", "O -1.16 -1.25 0.95", "O 1.00 -1.74 2.76", "O -0.75 1.09 1.99", "O 1.64 0.77 0.43", "Zr 0.90 2.05 -1.24", "O 1.48 0.69 3.04", "O 1.40 -1.82 0.19", "Zr -2.24 -0.80 -0.92", "O -2.88 0.73 -2.24", "O -0.90 2.97 -1.58", "O -0.97 -2.29 -1.54", "O 2.30 0.75 -2.25"], "next_state_found": {"method": "HSE06", "higher_by_eV": {"HSE06": 0.08}, "net_spin_μB": 1, "structure": "One Nb lies 0.32 Å from a 7-fold site of Zr, with 6 O at 1.94 to 2.13 Å and 1 N at 2.03 Å. One N lies 0.92 Å from a 3-fold site of O, with 1 O at 1.34 Å, 1 Nb at 2.03 Å and 2 Zr at 2.49 to 2.92 Å. Those two atoms are 2.03 Å apart. Its largest moments, in μB, are 0.70 on N and 0.20 on O."}}, {"method": "HSE06", "charge": 2, "stable_for_fermi_levels_eV": null, "net_spin_μB": 0, "structure": "One Nb lies on a 7-fold site of Zr, with 6 O at 1.95 to 2.11 Å and 1 N at 2.12 Å. One N lies 0.46 Å from a 3-fold site of O, with 1 O at 1.45 Å, 1 Nb at 2.12 Å and 2 Zr at 2.17 to 2.18 Å. Those two atoms are 2.12 Å apart. Of the host's other atoms, these have drawn together: Zr–O from 3.77 to 2.88 Å. Of the host's other atoms, these have drawn apart: Zr–O from 2.16 to 3.18 Å.", "energy_eV": {"HSE06": -184.462}, "of_which_Kumagai_Oba_correction_eV": 0.301}, {"method": "HSE06", "charge": 1, "stable_for_fermi_levels_eV": null, "net_spin_μB": 1, "structure": "One N lies on a 3-fold site of O, with 1 Nb at 2.02 Å, 2 Zr at 2.19 to 2.25 Å and 7 O at 2.54 to 2.82 Å. One Nb lies on a 7-fold site of Zr, with 6 O at 1.91 to 2.24 Å and 1 N at 2.02 Å. Those two atoms are 2.02 Å apart. Its largest moments, in μB, are 0.84 on N.", "energy_eV": {"HSE06": -182.672}, "of_which_Kumagai_Oba_correction_eV": 0.076}, {"method": "HSE06", "charge": 0, "stable_for_fermi_levels_eV": [1.53, 4.24], "net_spin_μB": 0, "structure": "One N lies on a 4-fold site of O, with 1 Nb at 1.94 Å, 3 Zr at 2.19 to 2.33 Å and 5 O at 2.57 to 2.80 Å. One Nb lies on a 7-fold site of Zr, with 1 N at 1.94 Å and 6 O at 1.97 to 2.27 Å. Those two atoms are 1.94 Å apart.", "energy_eV": {"HSE06": -181.443}, "of_which_Kumagai_Oba_correction_eV": 0, "nearest_atoms": ["N -0.30 -0.67 -0.63", "Nb 0.30 0.67 0.63", "O 1.48 2.10 -0.02", "O 1.97 -0.37 0.98", "O -1.19 1.76 1.60", "Zr -1.89 -1.87 0.29", "O 1.06 1.35 2.58", "O -0.81 1.82 -0.95", "Zr -1.47 0.27 -2.32", "O -0.76 -0.83 1.95", "Zr 0.74 -2.32 -1.91", "O -2.68 -1.22 -1.60", "O 0.08 -0.86 -3.34", "O -0.81 -3.47 -0.94", "O 2.48 -1.24 -1.62"], "next_state_found": {"method": "HSE06", "higher_by_eV": {"HSE06": 0.08}, "net_spin_μB": 0, "structure": "One N lies on a 3-fold site of O, with 1 Nb at 1.81 Å, 2 Zr at 2.16 to 2.21 Å and 4 O at 2.56 to 2.76 Å. One Nb lies on a 7-fold site of Zr, with 1 N at 1.81 Å and 6 O at 2.02 to 2.48 Å. Those two atoms are 1.81 Å apart."}}, {"method": "HSE06", "charge": -1, "stable_for_fermi_levels_eV": [4.24, 4.79], "net_spin_μB": 1, "structure": "One N lies on a 4-fold site of O, with 1 Nb at 2.04 Å, 3 Zr at 2.14 to 2.21 Å and 5 O at 2.52 to 2.74 Å. One Nb lies on a 7-fold site of Zr, with 6 O at 2.03 to 2.28 Å and 1 N at 2.04 Å. Those two atoms are 2.04 Å apart. Its largest moments, in μB, are 0.76 on Nb.", "energy_eV": {"HSE06": -177.206}, "of_which_Kumagai_Oba_correction_eV": 0.081, "nearest_atoms": ["N 0.74 0.53 -0.47", "Nb -0.74 -0.53 0.47", "O -1.93 0.92 1.25", "O -2.42 -1.74 0.18", "O -1.59 0.12 -1.37", "Zr 1.45 2.00 0.90", "Zr -0.32 1.58 -2.08", "O -0.13 -2.07 1.93", "Zr 1.85 -0.97 -1.65", "O 0.38 0.48 2.18", "O 0.33 -2.17 -0.70", "O 0.33 3.13 -0.72", "O 1.24 0.48 -3.13"], "next_state_found": {"method": "HSE06", "higher_by_eV": {"HSE06": 0.08}, "net_spin_μB": 1, "structure": "One N lies on a 4-fold site of O, with 3 Zr at 2.13 to 2.19 Å, 1 Nb at 2.14 Å and 5 O at 2.61 to 2.74 Å. One Nb lies on a 7-fold site of Zr, with 6 O at 2.07 to 2.26 Å and 1 N at 2.14 Å. Those two atoms are 2.14 Å apart. Its largest moments, in μB, are 0.73 on Nb."}}, {"method": "HSE06", "charge": -2, "stable_for_fermi_levels_eV": [4.79, 5.21], "net_spin_μB": 2, "structure": "One N lies on a 4-fold site of O, with 3 Zr at 2.10 to 2.13 Å, 1 Nb at 2.23 Å and 3 O at 2.62 to 2.72 Å. One Nb lies on a 7-fold site of Zr, with 6 O at 2.14 to 2.28 Å and 1 N at 2.23 Å. Those two atoms are 2.23 Å apart. Its largest moments, in μB, are 1.41 on Nb.", "energy_eV": {"HSE06": -172.411}, "of_which_Kumagai_Oba_correction_eV": 0.32, "nearest_atoms": ["N 0.55 -0.52 0.82", "Nb -0.55 0.52 -0.82", "Zr 1.16 0.95 2.19", "Zr -1.02 -1.58 1.78", "Zr 1.55 -1.98 -0.36", "O -2.33 1.67 -1.10", "O -1.88 -0.97 -0.06", "O -1.37 -0.16 -2.69", "O 1.06 -0.59 -1.90", "O 0.04 2.12 0.64", "O 0.52 2.13 -2.04", "O 0.08 -0.57 3.50", "O 0.05 -3.24 0.60", "O 2.93 -0.14 2.55", "O 2.41 -2.77 1.51", "O 3.38 -0.97 -0.10"], "next_state_found": {"method": "HSE06", "higher_by_eV": {"HSE06": 0.04}, "net_spin_μB": 2, "structure": "One N lies on a 4-fold site of O, with 3 Zr at 2.08 to 2.16 Å, 1 Nb at 2.19 Å and 3 O at 2.62 to 2.65 Å. One Nb lies on a 7-fold site of Zr, with 6 O at 2.14 to 2.29 Å and 1 N at 2.19 Å. Those two atoms are 2.19 Å apart. Its largest moments, in μB, are 1.41 on Nb."}}, {"method": "HSE06", "charge": -4, "stable_for_fermi_levels_eV": null, "net_spin_μB": 0, "structure": "One N lies on a 4-fold site of O, with 3 Zr at 2.10 to 2.18 Å, 1 Nb at 2.11 Å and 2 O at 2.64 to 2.66 Å. One Nb lies 0.54 Å from a 7-fold site of Zr, with 5 O at 2.01 to 2.47 Å, 1 N at 2.11 Å and 1 Zr at 2.73 Å. Those two atoms are 2.11 Å apart.", "energy_eV": {"HSE06": -161.145}, "of_which_Kumagai_Oba_correction_eV": 1.185}], "search": {"charges_tried": [-4, -3, -2, -1, 0, 1, 2, 3, 4, 5, 6, 7, 8], "r2SCAN_relaxations_in_the_small_cell": 849, "r2SCAN_relaxations_in_the_main_cell": 101, "HSE06_relaxations": 51}, "host_crystal": {"lattice": "relaxed in r²SCAN", "primitive_cell_Å": ["5.1540 0.0000 -0.0098", "0.0000 5.2256 0.0000", "-0.8618 0.0000 5.2606"], "atoms_Å": ["Zr 0.9036 0.2201 1.5249", "Zr 3.3885 5.0055 3.7259", "Zr 3.8195 2.8328 1.0956", "Zr 0.4727 2.3927 4.1552", "O -0.1904 3.8812 2.7459", "O 4.4826 1.3444 2.5049", "O 4.0516 1.2684 5.1352", "O 0.2405 3.9572 0.1156", "O 1.6574 0.8734 3.4432", "O 2.6348 4.3522 1.8076", "O 2.2039 3.4861 4.4379", "O 2.0883 1.7394 0.8129"], "static_permittivity_in_r2SCAN_xx_yy_zz": [22.5, 21.0, 16.8], "supercells": {"small": {"atoms": 72, "nearest_image_Å": 9.6}, "main": {"atoms": 144, "nearest_image_Å": 12.5, "matrix": [[-1, -2, -1], [1, -2, 1], [-2, 1, 1]], "k_point": [0.23, -0.23, 0.208]}, "large": {"atoms": 288, "nearest_image_Å": 16}}}, "notes_on_the_results": {"notes_with_values_in_HSE06_unless_they_name_another_method": ["N_O–Nb_Zr(+6) has a charge correction of 2.6 eV, so its energy is less sure.", "N_O–Nb_Zr(+6) fits a point charge poorly, so its correction may be off by 0.2 eV, by a rough estimate.", "N_O–Nb_Zr(+5) fits a point charge poorly, so its correction may be off by 0.2 eV, by a rough estimate.", "Nb_Zr(+3) has a state in which atoms of the host have joined or left their sites to take the further holes, which isn't counted. It would lie under the less positive charges for a Fermi level below 0.44 eV.", "In HSE06 the host traps a hole by itself, 0.17 eV from the band's edge, so a further one that a defect holds no more than 0.05 eV deeper isn't counted."]}, "run_times": ["search of many r²SCAN relaxations, four at a time, in the small cell, 16 runs (72 atoms): 724 to 3,636 s each on 16 vCPUs (AMD EPYC).", "r²SCAN relaxation, in the main cell, 110 runs: 39 to 349 s each on 8 vCPUs (AMD EPYC, Intel Xeon).", "HSE06 band edges, in the primitive cell (12 atoms): 15 s on 32 vCPUs (AMD EPYC).", "r²SCAN band edges, in the primitive cell, 2 runs (12 atoms): 4 to 33 s each on 32 vCPUs (AMD EPYC).", "HSE06 relaxation, in the main cell, 52 runs: 6 to 22 s each on one H100.", "r²SCAN relaxation, in the large cell, 7 runs: 4 to 12 s each on one H100.", "PBE0 relaxation, in the main cell, 7 runs: 5 to 12 s each on one H100.", "PBE0 band edges, in the primitive cell (12 atoms): 13 s on 32 vCPUs (AMD EPYC)."]}